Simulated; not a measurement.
{"formula": "BaAg2SnS4", "space_group": "I222", "property": "relaxed structure and ground state", "method": {"name": "PBE", "program": "VASP 6.6.1", "in_general": "The crystal is relaxed with density functional theory in VASP, a plane-wave PAW code, using PBE, a GGA functional, with spin. DFT starts from a learned potential's guess (PET-MAD or PET-OMat) where that lies near the starting structure, and from the starting structure too where the guess goes far. A few collinear magnetic orders are tried wherever a moment survives, and the relaxation keeps the starting symmetry unless such an order lowers it. All this is at 0 K, for perfectly ordered crystals, without zero-point energy, spin–orbit coupling, a Hubbard U or long-range dispersion forces. VASP gives the energies, forces and stresses, and our own optimiser moves the atoms and the cell, with the stress corrected for the finite cutoff."}, "values": {"volume_Å3_per_atom": 26.1, "density_g_per_cm3": 4.77, "formation_energy_eV_per_atom": -0.779, "band_gap_eV": 0.48, "least_direct_gap_eV": 0.97, "magnetic_order": "none"}, "structure": {"cell": {"a": 6.853, "b": 7.354, "c": 8.285}, "sites": [["Ag", "4i", 0, 0, 0.3159], ["Ba", "2b", 0.5, 0, 0], ["Sn", "2d", 0, 0.5, 0], ["S", "8k", 0.2048, 0.3118, 0.1718]], "relaxed_in": "PBE", "starting_structure": "a measured one from the Crystallography Open Database", "before_relaxation": {"space_group": "I222", "cell": {"a": 6.854, "b": 7.127, "c": 8.117}, "sites": [["Ag", "4i", 0, 0, 0.2959], ["Ba", "2b", 0.5, 0, 0], ["Sn", "2d", 0, 0.5, 0], ["S", "8k", 0.2016, 0.3057, 0.1681]]}}, "measured": ["Measured at an unlisted temperature: a = 6.854 Å, b = 7.127 Å and c = 8.117 Å (Teske and Vetter, Zeitschrift für anorganische und allgemeine Chemie 427, 200, 1976; COD 1509717). The relaxed volume is 5.3% larger. In the measured cell, the relaxed fractional coordinates put every atom within 0.17 Å of its measured place."], "notes_on_the_results": {"notes": ["Relaxed BaAg₂SnS₄: space group I222, 8 atoms in the primitive cell, 26.10 Å³ per atom, 4.77 g/cm³", "Neighbours: Ag has 4 S (2 at 2.45 and 2 at 2.94 Å, the nearest two 175° apart) and 1 Ag at 3.05 Å [AgS₄, with angles of 88, 94, 132 and 175°]. Ba has 8 S (4 at 3.36 and 4 at 3.37 Å) [BaS₈ triangular dodecahedron]. Sn has 4 S at 2.43 Å [SnS₄ tetrahedron]. S has 1 Sn at 2.43 Å, 2 Ag at 2.45 and 2.94 Å and 2 Ba at 3.36 and 3.37 Å. The shortest Ag–Sn distance is 3.75 Å and Ag–Ba 3.98 Å.", "DFT ends in this structure both from the starting structure and from a learned potential's guess.", "Formation energy: −0.779 eV per atom, from fcc Ag (space group Fm-3m), bcc Ba (space group Im-3m), grey Sn (space group Fd-3m) and orthorhombic S₈ (space group Fddd).", "Magnetism: no moments survive from a start with parallel spins.", "Band gap (PBE): 0.48 eV, indirect, from the zone-boundary point k = (0, 0, 1) to Γ. The least direct gap is 0.97 eV, at the zone-boundary point k = (0, 0, 1). Here k is in the reciprocal axes of the conventional cell."]}, "run_times": {"this_calculation": ["VASP, PBE single point, 5 runs (8 atoms): from 24 s (3×3×3 k-mesh, spin-polarised, light settings) to 46 s (128 k-points) on 16 vCPUs, summing to 2.9 min.", "The learned potential PET-OMat, finite-difference Hessian to precondition DFT's relaxation, 2 runs (8 atoms): 8 to 12 s each on 4 vCPUs (Intel Xeon).", "VASP, PBE relaxation, 2 runs (8 atoms): 1.8 min (4×4×4 k-mesh, 3 steps) and 2.1 min (3×3×3 k-mesh, 6 steps) on 16 vCPUs.", "VASP, PBE single point with band energies (8 atoms, 96 k-points, bands at 103 k-points): 80 s on 16 vCPUs (AMD EPYC).", "Together these used 2.2 vCPU-hours."]}}